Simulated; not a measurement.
{"formula": "AcH2At", "space_group": "P-3m1", "property": "band gap", "method": {"name": "HSE06, without phonons or spin–orbit coupling, but for the values that name the coupling", "program": "dft", "known_error": "We have no test against measurement on compounds of At, and in our tests on ten ionic halides to which it gave 4 to 6 eV, HSE06 was 1.1 to 2.6 eV narrower than the measured band gap."}, "notes": ["HSE06's band edges were sought on its k-mesh, at points where the ground state's bands lie at or near their edges, and where its own levels pointed to a narrower gap. So a place that symmetry doesn't fix is usually taken from those bands, and is only rough.", "The change that spin–orbit coupling makes to the gap is from HSE06 made self-consistent with it.", "Coordinates of k are in the reciprocal axes of the conventional cell.", "The remaining notes are on the crystal's structure and ground state.", "Nearly all the compounds of At from which the hull is built are copies of like elements' compounds, so a missing competing phase is likelier than usual.", "Spin–orbit coupling, left out unless a result names it, is strong in At. In our r²SCAN tests it raised four astatides' formation energies by 0.2 eV per At atom, lowered KAtF₄'s by as much, and narrowed the astatides' gaps by up to 0.9 eV."], "values": {"band_gap_eV": 3.18, "gap_type": "indirect", "valence_top_at": "near k = (0.07, 0, 0.42)", "conduction_bottom_at": "K", "least_direct_gap_eV": 3.72, "least_direct_gap_at": "near k = (0.1, 0.07, 0)", "band_gap_with_spin_orbit_eV": 2.41, "least_direct_gap_with_spin_orbit_eV": 3.05}, "structure": {"cell": {"a": 4.293, "c": 11.888}, "sites": [["Ac", "2d", "1/3", "2/3", 0.1499], ["H", "2c", 0, 0, 0.1328], ["H", "2d", "1/3", "2/3", 0.9372], ["At", "2d", "1/3", "2/3", 0.6474]], "relaxed_in": "r²SCAN+rVV10", "starting_structure": "a guess, made by putting other elements into another crystal's structure, with its cell estimated from like compounds, by learned potentials and a fit to DFT's volumes"}, "ground_state": {"method": "r²SCAN+rVV10", "program": "dft", "energy_above_hull_meV_per_atom": 0, "band_gap_eV": 2.74, "band_gap_with_spin_orbit_eV": 2.04, "magnetic_order": "none"}, "run_times": {"this_property": ["HSE06 single point with band energies, 2 runs (8 atoms): 19 s (54 k-points, bands at 2 k-points) and 24 s (36 k-points, bands at 3 k-points) on 16 vCPUs.", "HSE06+SOC single point with band energies (8 atoms, 36 k-points, bands at 3 k-points): 3.8 min on 32 vCPUs (AMD EPYC).", "Together these used 2.2 vCPU-hours."]}}